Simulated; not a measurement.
{"formula": "BaSr2RuO6", "space_group": "P2_1/c", "property": "relaxed structure and formation energy", "method": {"name": "r²SCAN", "program": "dft", "known_error": "On oxides and halides in our tests, it missed measured formation enthalpies by 0.07 eV per atom and volumes by 1% on average. Its competing phases and elements may have used any of our builds. Put on one zero, their energies agreed within 0.13 meV per atom in nine of ten, but about one magnetic run in fifty ended in another state."}, "notes": ["A learned potential took the relaxation's first steps, and DFT finished it. No distortion of lower symmetry was looked for, except any that an order of spins or orbitals brings, so the crystal may be unstable against one.", "The hull is built from a list of measured and predicted phases of these elements, in the same method. Most of those were relaxed by a learned potential and then loosely by DFT, which in a few left the potential's cell as it was.", "In our tests the cohesive energies of 22 transition metals missed by 0.4 eV per atom on average, and a compound carries its elements' errors in proportion.", "A label such as O1 counts that element's sites, in the structure's order.", "The formation energy is relative to bcc Ba, fcc Sr (ferromagnetic in r²SCAN, unlike the real metal; the moments lower that metal by about 8 meV per Sr atom), hcp Ru and O₂ molecules.", "Our list of phases has no other structure of this formula, so none was compared.", "Without a U, r²SCAN can turn an insulating oxide or halide with moments into a metal.", "The calculation leaves out spin–orbit coupling, which is strong on Ru, and can change or remove the moments, and with them the order and any gap.", "r²SCAN can give a metal moments that are too large, or that the real one lacks, and can choose the wrong order."], "caution": "Some of these results are doubtful; see the notes after them.", "structure": {"cell": {"a": 5.837, "b": 6.291, "c": 10.181, "beta": 124.09}, "sites": [["Ba", "2a", 0, 0, 0], ["Sr", "4e", 0.2188, 0.0517, 0.7346], ["Ru", "2d", 0.5, 0, 0.5], ["O", "4e", 0.1851, 0.1616, 0.4607], ["O", "4e", 0.2669, 0.7488, 0.9145], ["O", "4e", 0.4078, 0.075, 0.293]], "relaxed_in": "r²SCAN", "before_relaxation": {"source": "a calculated one from the Alexandria database", "space_group": "P2_1/c", "cell": {"a": 5.862, "b": 6.382, "c": 10.357, "beta": 123.79}, "sites": [["Ba", "2a", 0, 0, 0], ["Sr", "4e", 0.2191, 0.0457, 0.7302], ["Ru", "2d", 0.5, 0, 0.5], ["O", "4e", 0.1882, 0.1565, 0.4681], ["O", "4e", 0.2614, 0.7491, 0.9099], ["O", "4e", 0.4056, 0.0845, 0.2933]]}}, "values": {"formation_energy_eV_per_atom": -2.256, "energy_above_hull_meV_per_atom": 97, "cohesive_energy_eV_per_atom": 5.15, "band_gap_eV": 0.0, "states_at_fermi_level_per_eV_per_atom": 0.37, "unenhanced_sommerfeld_coefficient_mJ_per_K2_per_mol_of_atoms": 0.88, "density_g_per_cm3": 5.47, "volume_Å3_per_atom": 15.48, "magnetic_order": "ferromagnetic", "kind_of_order_is_decided_in_this_method": false, "net_moment_μB_per_formula_unit": 2.0, "dimensions_of_bonding": 3, "is_polar": false, "nearest_neighbours_Å": {"Ru–O": 1.92, "Sr–O": 2.46, "Ba–O": 2.52}, "neighbours": {"Ba": "6 O (2 at 2.52, 2 at 2.61 and 2 at 2.68 Å) [BaO₆ octahedron, angles 80 to 100°]", "Sr": "7 O at 2.46 to 3.02 Å [1 more O at 3.37 Å]", "Ru": "6 O (2 at 1.92, 2 at 1.93 and 2 at 1.94 Å) [RuO₆ octahedron]", "O1": "1 Ru at 1.94 Å, 3 Sr (1 at 2.46, 1 at 2.77 and 1 at 3.02 Å) and 1 Ba at 2.52 Å", "O2": "1 Ru at 1.93 Å, 2 Sr at 2.55 and 2.66 Å and 1 Ba at 2.68 Å", "O3": "1 Ru at 1.92 Å, 2 Sr at 2.48 and 2.52 Å and 1 Ba at 2.61 Å"}, "shortest_distances_of_other_pairs_Å": {"Ba–Sr": 3.44, "Sr–Ru": 3.49}, "lowest_mixture_of_other_formulas": [{"formula": "Sr3RuO6", "space_group": "P1", "share_of_atoms": 0.5, "formation_energy_eV_per_atom": -2.356, "structure_is_by_analogy": true}, {"formula": "Ba3SrRu2O9", "space_group": "C2/c", "share_of_atoms": 0.375, "formation_energy_eV_per_atom": -2.318, "structure_is_from": "the Materials Project"}, {"formula": "BaO2", "space_group": "I4/mmm", "share_of_atoms": 0.075, "formation_energy_eV_per_atom": -2.087, "structure_is_from": "the Materials Project"}, {"formula": "SrO", "space_group": "Fm-3m", "share_of_atoms": 0.05, "formation_energy_eV_per_atom": -2.976, "structure_is_from": "the Materials Project"}], "energy_above_that_mixture_meV_per_atom": 97}, "notes_on_the_results": {"notes": ["The states at the Fermi level are averaged over about 0.1 eV. Its bands overlap so little that this average may be what gives it most of them, so they and the Sommerfeld coefficient are only rough.", "Through its 6 O, Ba shares faces with 2 Sr, edges with 2 Sr, and corners with 4 Sr and 6 Ru. Through its 7 O, Sr shares a face with 1 Ba, edges with 1 Ba, 3 Sr and 3 Ru, and corners with 2 Ba, 4 Sr and 1 Ru. Through its 6 O, Ru shares edges with 6 Sr, and corners with 6 Ba and 2 Sr.", "The magnetic order is undecided, since the lowest states are too close to rank with confidence.", "Any gap is under 0.05 eV, as the valence and conduction bands touch or nearly do."]}, "run_times": {"relaxation_and_ground_state": ["The learned potential PET-MAD, first guess at the structure, which DFT may not use (20 atoms): 16 s on 4 vCPUs (AMD EPYC).", "r²SCAN single point (20 atoms, 36 k-points, spin-polarised): 21 s on 4 vCPUs (AMD EPYC).", "r²SCAN single point, 20 runs: from 9 s (20 atoms, 96 k-points, light settings) to 3.5 min (40 atoms, 192 k-points, spin-polarised) on 16 vCPUs (AMD EPYC), summing to 18 min.", "r²SCAN relaxation, 6 runs (spin-polarised): from 38 s (40 atoms, 32 k-points, 5 steps) to 3.3 min (40 atoms, 84 k-points, 5 steps) on 16 vCPUs (AMD EPYC), summing to 11 min.", "r²SCAN single point with band energies, 2 runs (20 atoms, 384 k-points, spin-polarised): 59 s (bands at 59 k-points) and 92 s (bands at 218 k-points) on 16 vCPUs (AMD EPYC).", "Together these used 8.4 vCPU-hours."]}}